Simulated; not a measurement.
{"formula": "NbMo8", "space_group": "I4/mmm", "property": "plasma frequency and Fermi velocity", "method": {"name": "r²SCAN", "program": "The DFT code and BoltzTraP2 26.3.1", "known_error": "In our tests on 28 metals, its plasma frequencies missed the measured ones by 13% in the median and were mostly too high, most of all in the magnets Fe and FeSn, at 1.7 and 2.6 times the measured."}, "notes": ["BoltzTraP2 interpolated the bands from 2418 irreducible k-points. The sums over the Fermi surface are at 300 K, without spin–orbit coupling. The plasma frequency is Drude's, unscreened. All electrons are taken to have one mean free path λ, which isn't calculated. Correlations that make electrons heavier are left out."], "values": {"plasma_frequency_eV": 7.35, "rms_fermi_velocity_1e5_m_per_s": 8.17, "resistivity_times_mean_free_path_1e-16_ohm_m2": 7.78, "lowest_plasma_frequency_eV": 7.2, "highest_plasma_frequency_eV": 7.66, "resistivity_times_mean_free_path_along_best_axis_1e-16_ohm_m2": 7.18, "resistivity_times_mean_free_path_along_worst_axis_1e-16_ohm_m2": 8.13}, "structure": {"cell": {"a": 9.503, "c": 3.167}, "sites": [["Nb", "2a", 0, 0, 0], ["Mo", "8h", 0.331, 0.331, 0], ["Mo", "8i", 0.3346, 0, 0]], "relaxed_in": "r²SCAN", "starting_structure": "a calculated one from the Open Quantum Materials Database"}, "ground_state": {"method": "r²SCAN", "program": "dft", "energy_above_hull_meV_per_atom": 2, "magnetic_order": "none"}, "notes_on_the_results": {"notes": ["The plasma frequency is 7.20 eV in the ab plane and 7.66 along c, with a root mean square of 7.35. On their own k-mesh, these sums have 0.49 states per eV and atom at the Fermi level.", "The resistivity times λ is 8.13 × 10⁻¹⁶ Ω m² in the ab plane and 7.18 along c, with a harmonic mean of 7.78."]}, "run_times": {"this_property": ["r²SCAN single point with band energies (9 atoms, 375 k-points, bands at 78 k-points): 17 s on 4 vCPUs (AMD EPYC).", "r²SCAN single point with band energies, 10 runs (9 atoms, 375 k-points): from 8 s (bands at 159 k-points) to 18 s (bands at 806 k-points) on 16 vCPUs (AMD EPYC), summing to 2.3 min.", "BoltzTraP2, band interpolation and Boltzmann transport, 5 runs (9 atoms, 12 bands): from 18 s (78 irreducible k-points) to 56 s (2,418 irreducible k-points) on 4 vCPUs (Intel Xeon), summing to 2.4 min.", "Together these used 48 vCPU-minutes."]}}